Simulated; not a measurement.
{"material": "amorphous SiO₂/largely crystalline HfO₂ with an oxide layer of 75% Nb and 25% Th", "family": "dipole layers between amorphous silica and largely crystalline hafnia", "design": {"dopant": "Nb", "codopant": "Th", "share": 25}, "added_cations_1e14_per_cm2": {"Nb": 5.44, "Th": 1.81}, "method": "Learned potentials made this structure. NEP89 quenched the two films, and PET-MAD relaxed them, and then, with every mass set to 25 u, melted the middle of the stack at 5000 K, held it at 3200 K for 4.5 ps, cooled it to 1400 K in 9 ps and then to 100 K, and relaxed it. r²SCAN at 500 eV (PAW, Γ point, dipole correction) then relaxed it for up to 12 steps, towards 0.12 eV/Å. Atoms tagged 0 stayed where the potentials put them, and those tagged 2 moved as one body. The undoped stacks' and crystalline oxides' values were calculated beforehand in the DFT code, with the same PAW files. A threshold shift is the vacuum step of a blank, which is the same stack with a layer of HfO₂, less this stack's.", "check_against_measurements": "This method missed its check: for six elements, differences between mean shifts were 0.32 V off, where 0.25 was allowed and predicting no change gives 0.44. That supports a large change's direction, and not its size. The other quantities are unchecked. No measured shift was compared for Nb. No measured shift was compared for Th.", "limits": "There is no silicon channel, gate metal or fixed charge, and the layer was put at the interface by hand. The potentials have no explicit long-range electrostatics. PET-MAD's energies favour large dipoles more than r²SCAN's do, so it probably exaggerates differences between layers. The slab's free faces can set its gap. The melt's height is fixed by an assumed volume for each oxide, which the added thickness mostly repeats.", "note": "This is one small glass. Its step scatters from glass to glass by 0.6 to 1.2 V, depending on the layer, so only the mean of many is a prediction. A state's shares are as the DFT code divides it among the atoms, and another division would give other shares.", "zero_of_the_shifts": "The blank only adds HfO₂ to HfO₂, which should shift nothing, yet its vacuum step lies 0.26 ± 0.05 V from that of the stack with no layer, for an unknown cause. So the zero of these shifts is unsure by about that much, and those from the blank were mostly more negative than the measured ones. This layer's mean shift is negative from the blank and positive from the stack with no layer, so the calculation doesn't show which way it moves a threshold.", "threshold_shift_of_all_cells_V": {"mean": -0.131, "standard_error": 0.058, "cells": 126, "mean_from_the_stack_with_no_layer": 0.15}, "r2SCAN": {"vacuum_step_hafnia_less_silica_eV": -0.691, "slab_gap_eV": 3.212, "highest_filled_state_shares": {"O": 0.96, "Si": 0.0, "Hf": 0.04, "Nb": 0.01, "Th": 0.0}, "lowest_empty_state_shares": {"O": 0.33, "Si": 0.0, "Hf": 0.06, "Nb": 0.6, "Th": 0.02}, "threshold_shift_V": -0.076, "largest_force_left_eV_per_angstrom": 0.501, "dopants": {"Nb": {"effective_coordination_number": 4.37, "oxygen_bond_angstrom": 1.901, "share_of_its_oxygens_on_Si": 0.0, "share_of_its_oxygens_on_Hf": 0.79}, "Th": {"effective_coordination_number": 5.44, "oxygen_bond_angstrom": 2.301, "share_of_its_oxygens_on_Si": 0.31, "share_of_its_oxygens_on_Hf": 0.62}}, "Si_O_Si_bridges": 45, "oxygens_on_one_Si": 6, "O_O_bonds": 0}, "structure_from_the_learned_potentials": {"cell_angstrom": [10.5, 10.5, 30.0], "elements": "O Si Si O O Si Si O O Si O O O O O O Si Si O O O O O Si O O O O O Si O O Si Si Si O O O O O Si O Si O O Si O Si O O O O O O Si Si Si O Si O Si O O O O O Si Si Si O O O O O Hf O O O O O Hf O Hf O Hf O O O O Hf O O O O O Hf O Hf Hf O Hf O O Hf Hf O O O O Hf O O Hf O O Hf Hf O Hf Hf O Hf Hf O O O Hf O O O O Hf O Hf O O Hf Hf O O O O O O O Nb O O O Nb Th Nb O Nb O O O O O O Nb O O O O O Nb Th O O O", "tags": "100010010110110111110011000011111010011100101100100110011100101100100111222212212121221211222221122221211212112212211212111111212112211222111111111111111111111111111111111", "positions_angstrom": [[1.99, 5.676, 10.488], [0.858, 0.258, 6.664], [0.683, 7.931, 6.316], [0.767, 7.976, 7.946], [4.609, 1.279, 14.249], [5.648, 7.048, 6.571], [1.409, 3.101, 6.729], [2.51, 4.918, 12.953], [6.904, 7.275, 5.518], [5.148, 1.632, 10.789], [0.026, 9.525, 12.165], [8.52, 2.298, 8.191], [5.002, 2.695, 11.992], [2.399, 0.306, 16.468], [2.857, 6.079, 8.036], [8.922, 10.35, 17.134], [4.04, 5.219, 13.493], [5.253, 2.617, 13.628], [9.305, 7.407, 11.194], [1.789, 8.761, 10.319], [10.346, 3.455, 6.471], [1.143, 9.414, 5.782], [2.039, 3.089, 10.955], [9.381, 9.028, 11.136], [4.306, 6.373, 5.915], [8.108, 4.556, 6.97], [7.948, 8.412, 7.603], [8.141, 2.042, 5.718], [7.907, 9.612, 11.553], [7.737, 2.653, 9.57], [8.207, 5.029, 11.84], [5.058, 5.665, 12.32], [5.376, 6.823, 11.272], [8.178, 8.204, 5.982], [6.359, 9.5, 11.144], [1.36, 10.481, 8.187], [1.685, 6.778, 5.788], [3.859, 1.654, 9.776], [6.229, 9.354, 9.569], [2.698, 9.944, 12.439], [8.206, 0.493, 6.272], [6.148, 6.028, 7.719], [9.215, 3.761, 12.045], [6.993, 0.261, 7.367], [1.619, 7.547, 12.784], [1.549, 8.936, 11.949], [1.627, 2.932, 8.316], [8.802, 3.104, 6.795], [9.887, 9.484, 9.659], [5.395, 8.51, 7.3], [6.852, 3.969, 9.221], [8.801, 2.774, 10.796], [4.309, 6.781, 10.084], [9.749, 0.4, 6.786], [2.838, 5.842, 6.442], [2.792, 2.89, 9.524], [8.324, 6.22, 10.753], [6.82, 6.788, 10.627], [6.639, 9.308, 8.035], [1.596, 1.596, 6.096], [1.672, 4.541, 11.592], [2.412, 4.269, 6.156], [5.382, 0.214, 11.638], [6.559, 1.624, 9.99], [9.667, 7.594, 5.793], [8.064, 9.692, 5.277], [3.268, 5.696, 9.504], [0.899, 9.18, 9.037], [7.376, 5.182, 8.287], [8.587, 5.828, 9.191], [9.336, 2.985, 13.443], [3.806, 4.165, 9.379], [4.499, 6.646, 22.912], [4.169, 8.395, 24.722], [3.02, 10.145, 24.297], [6.978, 4.896, 24.676], [2.856, 6.968, 16.739], [9.422, 8.398, 24.72], [7.02, 10.149, 22.717], [0.499, 7.929, 15.98], [0.357, 1.396, 23.19], [7.012, 2.805, 19.258], [5.613, 4.895, 23.198], [5.985, 8.431, 21.054], [3.023, 3.145, 24.294], [1.726, 4.901, 24.673], [6.147, 5.654, 16.203], [7.026, 6.64, 22.715], [7.823, 0.207, 14.639], [1.275, 10.149, 20.422], [4.496, 3.146, 22.903], [4.495, 10.148, 22.912], [9.748, 6.649, 22.907], [1.724, 1.396, 24.663], [9.421, 4.901, 24.723], [9.545, 8.762, 18.377], [10.217, 6.854, 18.532], [8.276, 6.646, 24.3], [5.612, 1.398, 23.201], [9.419, 1.391, 24.718], [8.275, 3.147, 24.305], [1.489, 1.429, 18.824], [1.771, 3.15, 22.71], [8.056, 3.385, 20.862], [8.482, 1.532, 18.356], [7.027, 3.146, 22.718], [7.487, 2.586, 16.77], [9.747, 3.15, 22.914], [0.728, 1.414, 21.185], [8.213, 10.119, 21.017], [9.741, 10.146, 22.902], [6.98, 8.395, 24.668], [4.92, 7.151, 16.784], [1.771, 10.143, 22.709], [1.776, 6.645, 22.71], [4.921, 3.058, 19.967], [1.111, 3.153, 20.242], [4.166, 1.4, 24.722], [8.366, 2.112, 14.944], [3.023, 6.645, 24.298], [7.311, 0.094, 19.334], [1.871, 6.911, 14.647], [10.076, 6.555, 20.458], [5.622, 7.378, 18.644], [3.013, 3.396, 19.976], [4.006, 9.034, 17.454], [0.362, 4.9, 23.195], [8.468, 5.402, 20.899], [1.728, 8.398, 24.667], [5.385, 1.41, 21.016], [0.402, 8.374, 21.057], [8.275, 10.145, 24.299], [6.977, 1.4, 24.677], [6.75, 6.614, 20.314], [0.693, 5.419, 15.396], [4.168, 4.891, 24.717], [0.361, 8.399, 23.192], [5.609, 8.397, 23.198], [6.792, 2.764, 13.987], [0.825, 4.233, 18.37], [8.42, 1.474, 21.396], [9.76, 10.377, 19.636], [0.521, 4.894, 21.06], [5.856, 4.745, 20.938], [5.479, 8.332, 11.973], [6.742, 4.38, 17.44], [1.095, 9.16, 18.391], [8.841, 6.836, 14.366], [2.627, 8.823, 14.944], [9.448, 6.612, 15.957], [5.112, 9.888, 19.403], [0.42, 3.913, 16.67], [9.968, 2.301, 16.423], [7.354, 9.575, 16.068], [3.87, 6.477, 14.479], [0.123, 4.536, 11.879], [9.033, 4.824, 16.523], [4.514, 3.909, 14.251], [2.223, 3.171, 16.373], [7.438, 5.518, 18.662], [2.735, 1.763, 17.53], [8.438, 8.022, 20.069], [9.536, 2.827, 19.488], [4.369, 1.554, 18.409], [6.244, 10.487, 17.066], [5.832, 8.445, 15.421], [2.23, 8.854, 16.914], [4.309, 9.7, 13.841], [8.262, 7.93, 16.894], [5.074, 4.124, 18.132], [3.139, 9.824, 20.161]]}, "structure_after_r2SCAN": {"cell_angstrom": [10.5, 10.5, 30.0], "elements": "O Si Si O O Si Si O O Si O O O O O O Si Si O O O O O Si O O O O O Si O O Si Si Si O O O O O Si O Si O O Si O Si O O O O O O Si Si Si O Si O Si O O O O O Si Si Si O O O O O Hf O O O O O Hf O Hf O Hf O O O O Hf O O O O O Hf O Hf Hf O Hf O O Hf Hf O O O O Hf O O Hf O O Hf Hf O Hf Hf O Hf Hf O O O Hf O O O O Hf O Hf O O Hf Hf O O O O O O O Nb O O O Nb Th Nb O Nb O O O O O O Nb O O O O O Nb Th O O O", "tags": "100010010110110111110011000011111010011100101100100110011100101100100111222212212121221211222221122221211212112212211212111111212112211222111111111111111111111111111111111", "positions_angstrom": [[1.755, 5.62, 10.382], [0.858, 0.258, 6.664], [0.683, 7.931, 6.316], [0.767, 7.976, 7.946], [4.408, 1.441, 14.089], [5.648, 7.048, 6.571], [1.409, 3.101, 6.729], [2.326, 5.017, 12.849], [6.904, 7.275, 5.518], [5.116, 1.714, 10.753], [0.002, 9.361, 12.199], [8.52, 2.298, 8.191], [4.968, 2.833, 11.901], [2.125, 0.999, 16.405], [2.857, 6.079, 8.036], [8.216, 11.281, 16.841], [3.699, 5.379, 13.636], [5.064, 2.805, 13.563], [9.152, 7.359, 11.254], [1.835, 8.797, 10.279], [10.346, 3.455, 6.471], [1.143, 9.414, 5.782], [1.941, 3.063, 10.949], [9.332, 8.96, 11.159], [4.306, 6.373, 5.915], [8.108, 4.556, 6.97], [7.948, 8.412, 7.603], [8.141, 2.042, 5.718], [7.891, 9.648, 11.543], [7.706, 2.639, 9.56], [8.091, 4.956, 11.888], [4.83, 5.973, 12.638], [5.217, 6.885, 11.403], [8.178, 8.204, 5.982], [6.337, 9.573, 11.144], [1.36, 10.481, 8.187], [1.685, 6.778, 5.788], [3.823, 1.677, 9.754], [6.263, 9.345, 9.572], [2.469, 10.46, 12.189], [8.206, 0.493, 6.272], [6.148, 6.028, 7.719], [9.072, 3.669, 12.11], [6.993, 0.261, 7.367], [2.167, 7.942, 12.79], [1.598, 9.156, 11.86], [1.627, 2.932, 8.316], [8.802, 3.104, 6.795], [9.893, 9.422, 9.697], [5.395, 8.51, 7.3], [6.852, 3.969, 9.221], [8.714, 2.705, 10.825], [4.133, 6.766, 10.228], [9.749, 0.4, 6.786], [2.838, 5.842, 6.442], [2.744, 2.896, 9.552], [8.166, 6.167, 10.826], [6.636, 6.664, 10.738], [6.639, 9.308, 8.035], [1.596, 1.596, 6.096], [1.512, 4.513, 11.552], [2.412, 4.269, 6.156], [5.365, 0.306, 11.6], [6.499, 1.627, 9.908], [9.667, 7.594, 5.793], [8.064, 9.692, 5.277], [3.135, 5.704, 9.542], [0.899, 9.18, 9.037], [7.376, 5.182, 8.287], [8.497, 5.869, 9.251], [9.107, 2.911, 13.522], [3.734, 4.194, 9.455], [3.977, 7.741, 22.691], [3.647, 9.49, 24.502], [2.498, 11.24, 24.076], [6.456, 5.991, 24.456], [2.254, 7.557, 16.68], [8.9, 9.493, 24.499], [6.498, 11.244, 22.496], [0.0, 8.621, 15.806], [-0.165, 2.491, 22.969], [6.436, 3.81, 18.981], [5.091, 5.99, 22.977], [5.64, 9.581, 20.833], [2.501, 4.24, 24.073], [1.204, 5.996, 24.452], [6.003, 6.459, 16.0], [6.504, 7.735, 22.494], [7.08, 0.466, 14.495], [0.697, 11.244, 20.171], [3.974, 4.241, 22.683], [3.973, 11.243, 22.691], [9.226, 7.744, 22.686], [1.202, 2.491, 24.442], [8.899, 5.996, 24.502], [9.072, 9.701, 18.101], [9.809, 7.835, 18.399], [7.754, 7.741, 24.079], [5.089, 2.493, 22.981], [8.897, 2.486, 24.497], [7.753, 4.242, 24.084], [1.002, 2.42, 18.6], [1.249, 4.245, 22.49], [7.478, 4.488, 20.604], [8.024, 2.439, 18.376], [6.505, 4.241, 22.498], [7.101, 3.338, 16.664], [9.225, 4.245, 22.694], [0.16, 2.505, 20.947], [7.592, 11.008, 20.771], [9.219, 11.241, 22.681], [6.458, 9.49, 24.448], [4.374, 7.376, 16.937], [1.249, 11.238, 22.489], [1.253, 7.74, 22.489], [4.387, 4.149, 19.668], [0.592, 4.228, 19.983], [3.644, 2.495, 24.502], [7.99, 2.276, 15.08], [2.501, 7.74, 24.077], [6.714, 0.988, 19.092], [1.584, 7.448, 14.731], [9.627, 7.61, 20.308], [5.256, 8.111, 18.561], [2.499, 4.505, 19.696], [3.402, 9.465, 17.644], [-0.16, 5.995, 22.975], [8.035, 6.444, 20.833], [1.206, 9.493, 24.446], [4.783, 2.532, 20.767], [-0.142, 9.478, 20.854], [7.752, 11.24, 24.078], [6.455, 2.495, 24.457], [6.349, 7.616, 20.163], [0.09, 6.131, 15.054], [3.646, 5.986, 24.496], [-0.161, 9.494, 22.971], [5.087, 9.492, 22.977], [6.566, 3.072, 14.002], [0.414, 5.19, 18.06], [7.768, 2.474, 20.874], [9.187, 11.374, 19.341], [0.088, 5.959, 20.836], [5.399, 5.763, 20.719], [5.404, 8.447, 11.939], [6.538, 5.216, 17.258], [0.554, 10.178, 18.143], [8.244, 7.665, 14.163], [2.229, 9.428, 14.91], [8.936, 7.417, 15.708], [4.532, 10.946, 19.21], [-0.103, 4.691, 16.436], [9.555, 3.026, 16.429], [6.552, 10.083, 16.022], [3.366, 6.47, 14.768], [-0.014, 4.418, 11.93], [8.555, 5.616, 16.401], [4.222, 4.007, 14.241], [1.704, 3.943, 16.05], [7.145, 6.296, 18.592], [2.246, 2.613, 17.258], [7.977, 9.013, 19.82], [9.024, 3.98, 19.281], [3.9, 2.667, 18.146], [5.446, 11.112, 16.942], [5.132, 8.862, 15.494], [1.796, 9.551, 16.833], [4.016, 9.894, 13.625], [7.805, 8.706, 16.766], [4.638, 5.49, 17.829], [2.552, 10.892, 19.928]]}, "run_times": ["melt and quench of 2 cells with the learned potential PET-MAD, 64 runs (171 atoms): 2,318 to 5,538 s each on 4 vCPUs (AMD EPYC, Intel Xeon).", "r²SCAN relaxation, 128 runs (171 atoms): 137 to 704 s each on 16 vCPUs (AMD EPYC, Intel Xeon).", "HSE06 single point, 4 runs (171 atoms): 494 to 1,164 s each on 16 vCPUs (AMD EPYC, Intel Xeon)."]}